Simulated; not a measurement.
{"formula": "Cs3AuIBr", "space_group": "P2_1/m", "property": "orbital make-up of the electronic states", "method": {"name": "r²SCAN+rVV10, with Löwdin's projections of the states", "program": "our DFT code", "known_error": "In our tests on 61 crystals, our DFT code and VASP agreed within 0.05 eV on a centre and 1 point on a share nine times in ten, but another choice of orbitals often changes a share by 10 to 60% of itself, and typically moves a centre by 0.1 eV, or by 0.3 for an early metal's d and 0.7 for a metal's p."}, "notes": ["Our DFT code projects the states on free atoms' orbitals, made orthogonal by Löwdin's method, and our own script averages over energy, so counts and shares are approximate.", "A shell's centre is the mean energy of the middle 80% of its filled states, over all its element's atoms, and its marks are the means around their 10% and 90% points. Its count includes its share of the bonds, so a formally empty shell has one too.", "Energies are from the valence-band top, and states are counted down to −12 eV, or −17 for Cs 5p, I 5p and Br 4p. A shell may have gaps between its marks, so its centre is a mean and needn't be a level. Weight in a distant band can pull a mark far out, and the centre too.", "The shares of the highest filled and the lowest empty state are means over any states that are degenerate with them. Those within 0.3 eV can differ, since a flatter band nearby can outweigh that state.", "The empty d shell of Cs isn't projected on, so the other atoms' shares take in part of that weight.", "These states are calculated without spin–orbit coupling, which would split Au 5d, Br 4p, Cs 5p and I 5p."], "caution": "Some of these results are doubtful; see the notes after them.", "values": {"filled_shells": {"Cs 5p": {"electrons_per_atom": 6.0, "centre_eV": -10.06, "lower_mark_eV": -10.4, "upper_mark_eV": -9.7}, "Au 5d": {"electrons_per_atom": 9.9, "centre_eV": -3.17, "lower_mark_eV": -4.2, "upper_mark_eV": -2.3}, "I 5p": {"electrons_per_atom": 5.7, "centre_eV": -3.58, "lower_mark_eV": -3.9, "upper_mark_eV": -3.3}, "Br 4p": {"electrons_per_atom": 5.8, "centre_eV": -4.13, "lower_mark_eV": -4.3, "upper_mark_eV": -3.9}}, "shares_within_0.3_eV_of_the_valence_band_top_percent": {"Au 5d": 9, "I 5p": 3, "the rest": 88}, "shares_within_0.3_eV_of_the_conduction_band_bottom_percent": {"I 5p": 2, "Br 4p": 1, "the rest": 97}, "shares_of_the_highest_filled_state_percent": {"Au 5d": 6, "I 5p": 4, "the rest": 90}, "shares_of_the_lowest_empty_state_percent": {"I 5p": 2, "the rest": 98}}, "structure": {"cell": {"a": 10.322, "b": 4.97, "c": 12.905, "beta": 113.25}, "sites": [["Cs", "2e", 0.0366, 0.25, 0.2433], ["Cs", "2e", 0.5787, 0.25, 0.3697], ["Cs", "2e", 0.6883, 0.25, 0.9576], ["Au", "2e", 0.0534, 0.25, 0.9842], ["I", "2e", 0.2792, 0.25, 0.7788], ["Br", "2e", 0.6807, 0.25, 0.6642]], "relaxed_in": "r²SCAN+rVV10", "starting_structure": "a calculated one from the Alexandria database"}, "ground_state": {"method": "r²SCAN+rVV10", "program": "our DFT code", "energy_above_hull_meV_per_atom": 96, "magnetic_order": "none"}, "notes_on_the_results": {"notes": ["The highest energy at which Cs 5p holds most of the states is −9.68 eV, and the next band begins 4.95 eV above that.", "The rest of the states lies in shells that aren't named, such as most elements' outer s, or in no orbital, as between the atoms. At the valence-band top and conduction-band bottom it is so large that the named shells are a poor description. Most metals' empty p shells aren't projected on, so their neighbours' counts and shares take in part of that weight.", "The remaining notes are on the crystal's structure and ground state.", "In our tests on compounds of Rh, Ir, Pd, Pt or Au with oxygen or a halogen, so narrow a gap in r²SCAN+rVV10 was typically 45 to 65% narrower than HSE06's, which may itself be too wide."]}, "run_times": {"this_property": ["Our DFT code, r²SCAN+rVV10 single point with density of states (12 atoms, 54 k-points, 330-point k-mesh for the density of states): 69 s on 16 vCPUs (Intel Xeon)."]}}